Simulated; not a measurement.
{"formula": "Mg4Pt3Au", "space_group": "R-3m", "property": "plasma frequency and Fermi velocity", "method": {"name": "r²SCAN", "program": "The DFT code and BoltzTraP2 26.3.1", "known_error": "In our tests on 28 metals, its plasma frequencies missed the measured ones by 13% in the median and were mostly too high, most of all in the magnets Fe and FeSn, at 1.7 and 2.6 times the measured."}, "notes": ["BoltzTraP2 interpolated the bands from 512 irreducible k-points. The sums over the Fermi surface are at 300 K, without spin–orbit coupling. The plasma frequency is Drude's, unscreened. All electrons are taken to have one mean free path λ, which isn't calculated. Correlations that make electrons heavier are left out."], "structure": {"cell": {"a": 4.485, "c": 21.99}, "sites": [["Mg", "6c", 0, 0, 0.1232], ["Mg", "6c", 0, 0, 0.3733], ["Pt", "3a", 0, 0, 0], ["Pt", "6c", 0, 0, 0.2501], ["Au", "3b", 0, 0, 0.5]], "relaxed_in": "r²SCAN", "starting_structure": "a calculated one from the Alexandria database"}, "values": {"plasma_frequency_eV": 7.51, "rms_fermi_velocity_1e5_m_per_s": 10.5, "resistivity_times_mean_free_path_1e-16_ohm_m2": 9.42, "lowest_plasma_frequency_eV": 7.5, "highest_plasma_frequency_eV": 7.53, "resistivity_times_mean_free_path_along_best_axis_1e-16_ohm_m2": 9.35, "resistivity_times_mean_free_path_along_worst_axis_1e-16_ohm_m2": 9.45}, "ground_state": {"method": "r²SCAN", "program": "dft", "energy_above_hull_meV_per_atom": 33, "magnetic_order": "none"}, "notes_on_the_results": {"notes": ["The plasma frequency is 7.50 eV in the ab plane and 7.53 along c, with a root mean square of 7.51. On their own k-mesh, these sums have 0.31 states per eV and atom at the Fermi level.", "The resistivity times λ is 9.45 × 10⁻¹⁶ Ω m² in the ab plane and 9.35 along c, with a harmonic mean of 9.42.", "The remaining notes are on the crystal's structure and ground state.", "Another structure of this formula, one built by analogy with a form of Pt₃AuZn₄, in space group P4/mmm, lies 26 meV per atom below the crystal."]}, "run_times": {"this_property": ["r²SCAN single point with band energies, 2 runs (8 atoms, 392 k-points): 22 s (bands at 88 k-points) and 32 s (bands at 169 k-points) on 4 vCPUs (Intel Xeon).", "r²SCAN single point with band energies, 3 runs (8 atoms, 392 k-points): from 10 s to 23 s (both of those: bands at 320 k-points) on 16 vCPUs, summing to 44 s.", "BoltzTraP2, band interpolation and Boltzmann transport, 3 runs (8 atoms, 5 bands): from 14 s (169 irreducible k-points) to 17 s (512 irreducible k-points) on 4 vCPUs (AMD EPYC), summing to 47 s.", "Together these used 18 vCPU-minutes."]}}